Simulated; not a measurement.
{"reaction": "[TaO(OH)₃(H₂O)₂] + Br⁻ + H⁺ ⇌ [TaBr(OH)₄(H₂O)] + H₂O", "what": "Exchange of hydroxide, oxide or water for Br⁻, and a proton, to give Ta(V) with 1 × bromide, at a net charge of 0", "ligand": {"name": "bromide", "as_a_neutral_molecule": "HBr", "SMILES_without_its_movable_protons,_and_with_its_donors_numbered": "[Br-:1]"}, "about": "An equilibrium in water at 25 °C and infinite dilution, of the sort that decides what wet etches, cleans and polishes dissolve and keep in solution. A complex here has one central atom, and is given in its lowest form found, with whatever number of bound waters that has. Ions and ligands are crossed to fill series, so many of these species would really precipitate, polymerise or react further, or form too slowly to be seen, and none of that is considered.", "series": ["Exchange of hydroxide, oxide or water for Br⁻, and a proton, to give M(V) with 1 × bromide, at a net charge of 0", "Exchange of hydroxide, oxide or water for L, with a charge of −1, and a proton, to give Ta(V) with 1 × L, at a net charge of 0", "Exchange of hydroxide, oxide or water for Br⁻, and a proton, to give Ta(V) with n × bromide, at a net charge of 0", "Exchange of hydroxide, oxide or water for Br⁻, and a proton, to give Ta(V) with 1 × bromide, at a net charge of q"], "method": {"solvent": "There are two models of the water, both inside a continuum. The fuller one gives each solute 12 explicit outer waters, beyond any that are bound to its centre. The other has no outer waters. The continuum has no hydrogen bonds, and hydrates small or highly charged ions too weakly, so without outer waters a reaction that neutralises charge is often too favourable by many powers of ten.", "structures": "The learned potential OrbMol-v2, with a cheap continuum and corrections from DFT, searched the number of bound waters, the donors, the protons' places, the shape and the conformation. The lowest forms were then relaxed in B3LYP-D4 by PySCF, in C-PCM water with SMD's radii, with def2-SVP on H to F, def2-TZVP on heavier atoms (less the main groups' f functions), and diffuse functions on N, chalcogens and halogens. They were ranked by their free energy in ωB97M-V, the main method, less 8 kJ/mol for each bound water, which is our estimate of its gain from outer waters. The lowest was given outer waters, as were any close second and any likely form with one or two more bound waters, which may last only among outer ones. The lowest of those was then taken, by that method and the potential's vibrations, or by DFT's own where those were in doubt. It's used in every method. The model with no outer waters uses the form from which that cluster was begun, which needn't be its own lowest. Except under its clusters, a species is described below as it is with no outer waters.", "outer_waters": "The learned potential searched about 250 arrangements of the outer waters on that form, and B3LYP-D4 relaxed the whole of the likeliest cluster in which the solute keeps its protons and ligands. Its vibrations are from one-sided differences of DFT's forces, less the potential's estimate of their anharmonic error. A solute X has the chemical potential of X(H₂O)₁₂, less that of (H₂O)₁₂ at a twelfth of the liquid's concentration. One minimum so stands for the liquid's many arrangements. Bound waters may come off as it relaxes, which leaves more than 12 outer ones, and those further ones are subtracted at water's own chemical potential. The solute's conformation isn't searched again among the waters, so it may keep an inner hydrogen bond that they would really open. A free ligand, or an ion with only water's ligands, usually has the mean of two or three independent searches. Any CCSD(T) value with outer waters is ωB97M-V's, plus what CCSD(T) changes in the reaction without them, in which each proton is for this counted as H₃O⁺ less H₂O. There is none if a species has another form among the waters.", "free_energies": "All methods share the terms for nuclear motion: a rigid rotor with B3LYP-D4's unscaled harmonic vibrations, from differences of its forces, with Grimme's free-rotor entropy for modes under about 100 cm⁻¹. Small imaginary wavenumbers, which waters' nearly free turns often give, count as real. The terms include the spin's multiplicity and the symmetry number, which for a complex and its clusters is that of its donors on the nearest ideal polyhedron, halved if it's chiral and its ligand isn't. A linear complex has the whole molecule's, if that is larger. Other forms, conformers and orbital degeneracy aren't counted. Solutes are at 1 mol/L, and water is the pure liquid.", "stand_ins": "So it searched again, with a closed-shell element standing in for the centre, for the outer waters of [TaO(OH)₃(H₂O)₂], and for the outer waters of [TaBr(OH)₄(H₂O)]. DFT relaxed both results with the real element, and the second was taken if it was clearly lower or a new form.", "energies": "Final energies are single points by PySCF, in the def2-TZVPD basis with density fitting, in SMD's continuum of water at 25 °C, with SMD18's radii for Br and I and at least 2 Å for each metal. Elements past Kr have def2's scalar-relativistic core potentials, and there is no other relativity, no spin–orbit coupling and no counterpoise correction. The second continuum is C-PCM, with 1.2 times the van der Waals radii (1.32 Å for H, and at least 2.4 Å for metals) and no surface tensions. The values in a vacuum are on the same structures. There most ions with two or more negative charges don't bind their last electrons, which only the basis holds in. CCSD(T) is a composite estimate of its basis limit in a vacuum, with ωB97M-V's solvation energy added: Hartree–Fock in quadruple zeta, MP2's correlation extrapolated from triple and quadruple zeta (both by PySCF), and Psi4's DLPNO-CCSD(T) less its local MP2 in triple zeta, with its normal cut-offs, but for a tight one on pairs and looser ones on triples. The bases are jun-cc-pV(n+d)Z for H, B to F and Al to Cl, cc-pwCVnZ for the d block, and aug-cc-pwCVnZ less its highest diffuse shell for the heavier p block, with core potentials from Cu on. The d block's outer cores and the heavier p block's d shells are correlated, and other cores are frozen. On 14 small reactions of ours, the local approximation was 0.014 eV (0.6% of their mean size) from canonical CCSD(T) on average, and at most 0.04 eV (3%), and bound every complex a little too weakly. The local approximation can err more for a metal's oxo ions than for other species. On seven such reactions it was within 0.04 eV of canonical CCSD(T) for four, and off by 1.0, 2.2 and 2.3 powers of ten for the rest, the last being for HMnO₄'s pKa with no outer waters, which it puts at −2.0 against the canonical −4.3 (about 50% off).", "water": "With outer waters, a water molecule's chemical potential is the step from (H₂O)₁₂ to (H₂O)₁₃, by the means of about 16 searches of each. Without them, it's that of one molecule in the continuum, at 55.34 mol/L.", "protons": "With outer waters, the proton's chemical potential is calculated, as the step from (H₂O)₁₂ to H⁺(H₂O)₁₂. Without them it isn't calculated: its hydration free energy is −1112.5 kJ/mol, which Tissandier and colleagues derived from measurements (as given by Kelly, Cramer and Truhlar, J. Phys. Chem. B 111, 408).", "properties": "Charges, spins and Wiberg's bond orders are of ωB97M-V's orbitals in SMD, in intrinsic atomic orbitals that are built on the free atoms' Hartree–Fock orbitals. The frontier levels are that calculation's too, where the lowest empty one is often a diffuse state, and the dipole is about the centre of mass.", "tests": "Of 464 species that were searched again with twice the starts, 13 came out over 14 kJ/mol lower with outer waters, which is 2.5 powers of ten in a constant, and 13 as much higher. The largest fall was 25 kJ/mol. Of 925 searches of outer waters on ions that had several, 1 ended over 25 kJ/mol above their middle one, or the lower of two. Such a stray is left out, but wouldn't be noticed in a complex with a ligand, which nearly always has only one. In 189 reactions with no outer waters, ωB97M-V/def2-QZVPPD was 2.9 kJ/mol from the main method on average (4.2% of their free energies' mean size). In 189 reactions with no outer waters, ωB97M-V by Psi4 was 0.9 kJ/mol from the main method on average (1.3% of their free energies' mean size).", "runs": "The runs below include those on rival forms, whose warnings needn't apply to the forms that are used."}, "results": [{"model": "with 12 outer waters", "equation": "[TaO(OH)₃(H₂O)₂] + Br⁻ + H⁺ ⇌ [TaBr(OH)₄(H₂O)] + H₂O", "known_error": "We found too few measured constants of this sort to check it. As a rough guide, this is the check of our binding constants. Against 553 binding constants that were measured, or follow from measured constants, ωB97M-V's values with 12 outer waters were 2.5 powers of ten off on average (50% of their mean size), with a mean error of +1.8.", "scatter": "Independent searches of one solute's outer waters scatter by about 6 kJ/mol, which here is a standard deviation of about 1.4 in the value.", "log₁₀ K of exchange": {"ωB97M-V": -3.8, "PBE0-D3(BJ)": -4.0, "r²SCAN-D4": -5.0}}, {"model": "with no outer waters", "equation": "[TaO(OH)₃(H₂O)₂] + Br⁻ + H⁺ ⇌ [TaBr(OH)₄(H₂O)] + H₂O", "known_error": "We found too few measured constants of this sort to check it. As a rough guide, this is the check of our binding constants. Against 553 binding constants that were measured, or follow from measured constants, ωB97M-V's values with no outer waters were 9.3 powers of ten off on average (185% of their mean size), with a mean error of +9.3.", "log₁₀ K of exchange": {"ωB97M-V": 3.5, "r²SCAN-D4": 5.4, "LC-ωPBE-D3(BJ)": 7.3}, "in_another_continuum": {"ωB97M-V in C-PCM": 2.8}}], "free_energy's_parts_kJ_per_mol": {"ωB97M-V energy in a vacuum": -1520.1, "ωB97M-V SMD solvation": 351.9, "the protons' cited hydration": 1112.5, "B3LYP-D4 nuclear motion, with spin and symmetry": 35.7, "total with no outer waters": -20.0, "ωB97M-V change to the model with outer waters": 41.9, "total with 12 outer waters": 22.0}, "species": [{"species": "[TaO(OH)₃(H₂O)₂]", "spin": "singlet", "coordination_number": 6, "shape": "distorted octahedral", "opposite_each_other": ["H₂O and O", "H₂O and OH", "OH and OH"], "bonds_to_the_centre": [{"donor": "O", "B3LYP-D4_lengths_Å": [1.771], "ωB97M-V_bond_orders": [1.7]}, {"donor": "OH", "B3LYP-D4_lengths_Å": [1.96, 1.98, 1.981], "ωB97M-V_bond_orders": [0.83, 0.78, 0.77]}, {"donor": "H₂O", "B3LYP-D4_lengths_Å": [2.268, 2.445], "ωB97M-V_bond_orders": [0.3, 0.19]}], "ωB97M-V_charges_e": {"Ta": 1.89, "OH, on average": -0.46, "H₂O, on average": 0.16, "O": -0.81}, "most_positive_proton": {"on": "O", "ωB97M-V_charge_e": 0.441, "B3LYP-D4_bond_length_Å": 0.971}, "ωB97M-V_levels_eV": {"highest filled": -10.552, "lowest empty": 0.612}, "ωB97M-V_dipole_D": 18.75, "ωB97M-V_SMD_solvation_energy_kJ_per_mol": -246.6, "CCSD_T1_diagnostic": 0.0189, "B3LYP-D4_zero_point_energy_kJ_per_mol": 237.2, "symmetry_number": 1, "searched": {"relaxations by the learned potential": 264, "constitutions ranked by DFT": 14, "forms that DFT began to relax": 7}, "other_forms": [{"form": "[Ta(OH)₅(H₂O)]", "spin": "singlet", "shape": "octahedral", "donors": {"OH": 5, "H₂O": 1}, "free_energy_above_it_with_no_outer_waters_kJ_per_mol": {"ωB97M-V": -6.3, "PBE0-D3(BJ)": -4.6, "r²SCAN-D4": -7.1, "LC-ωPBE-D3(BJ)": -8.1}}, {"form": "[Ta(OH)₅]", "spin": "singlet", "shape": "trigonal bipyramidal", "donors": {"OH": 5}, "free_energy_above_it_with_no_outer_waters_kJ_per_mol": {"ωB97M-V": 4.1, "PBE0-D3(BJ)": -0.4, "r²SCAN-D4": 3.8, "LC-ωPBE-D3(BJ)": -0.5}}], "forms_compared_with_outer_waters": {"about": "Each is from its own search, and as DFT left it. Their free energies are by ωB97M-V and the learned potential's vibrations, and are unsure by about 10 kJ/mol. ", "forms": [{"form": "[TaO(OH)₃(H₂O)₂]", "spin": "singlet", "shape": "octahedral", "donors": {"OH": 3, "H₂O": 2, "O": 1}, "free_energy_kJ_per_mol": 0}, {"form": "[Ta(OH)₅(H₂O)]", "spin": "singlet", "shape": "octahedral", "donors": {"OH": 5, "H₂O": 1}, "free_energy_kJ_per_mol": 1}]}, "its_clusters_with_outer_waters": [{"hydrogen_bonds_given_to_the_outer_waters": 6, "hydrogen_bonds_taken_from_them": 4, "ωB97M-V_charge_on_them_e": 0.1, "B3LYP-D4_bonds_to_the_centre_Å": {"O": [1.796], "OH": [1.96, 1.962, 2.007], "H₂O": [2.196, 2.381]}, "ωB97M-V_chemical_potential_less_that_with_no_outer_waters_kJ_per_mol": -24.8}, {"hydrogen_bonds_given_to_the_outer_waters": 7, "hydrogen_bonds_taken_from_them": 6, "ωB97M-V_charge_on_them_e": 0.1, "B3LYP-D4_bonds_to_the_centre_Å": {"O": [1.787], "OH": [1.928, 1.988, 2.009], "H₂O": [2.242, 2.423]}, "ωB97M-V_chemical_potential_less_that_with_no_outer_waters_kJ_per_mol": -14.5}]}, {"species": "Br⁻", "spin": "singlet", "ωB97M-V_most_negative_donor's_charge_e": -1.0, "ωB97M-V_levels_eV": {"highest filled": -8.432, "lowest empty": 1.622}, "ωB97M-V_dipole_D": 0.0, "ωB97M-V_SMD_solvation_energy_kJ_per_mol": -253.0, "CCSD_T1_diagnostic": 0.0053, "B3LYP-D4_zero_point_energy_kJ_per_mol": 0.0, "symmetry_number": 1, "its_clusters_with_outer_waters": [{"hydrogen_bonds_given_to_the_outer_waters": 0, "hydrogen_bonds_taken_from_them": 4, "ωB97M-V_charge_on_them_e": -0.25, "ωB97M-V_chemical_potential_less_that_with_no_outer_waters_kJ_per_mol": -22.8}, {"hydrogen_bonds_given_to_the_outer_waters": 0, "hydrogen_bonds_taken_from_them": 5, "ωB97M-V_charge_on_them_e": -0.27, "ωB97M-V_chemical_potential_less_that_with_no_outer_waters_kJ_per_mol": -19.4}, {"hydrogen_bonds_given_to_the_outer_waters": 0, "hydrogen_bonds_taken_from_them": 4, "ωB97M-V_charge_on_them_e": -0.24, "ωB97M-V_chemical_potential_less_that_with_no_outer_waters_kJ_per_mol": -23.0}]}, {"species": "[TaBr(OH)₄(H₂O)]", "spin": "singlet", "coordination_number": 6, "shape": "distorted octahedral", "opposite_each_other": ["Br and OH", "H₂O and OH", "OH and OH"], "bonds_to_the_centre": [{"donor": "Br", "B3LYP-D4_lengths_Å": [2.742], "ωB97M-V_bond_orders": [0.52]}, {"donor": "OH", "B3LYP-D4_lengths_Å": [1.916, 1.916, 1.921, 1.924], "ωB97M-V_bond_orders": [0.96, 0.96, 0.94, 0.91]}, {"donor": "H₂O", "B3LYP-D4_lengths_Å": [2.315], "ωB97M-V_bond_orders": [0.27]}], "ωB97M-V_charges_e": {"Ta": 1.89, "Br": -0.62, "OH, on average": -0.36, "H₂O": 0.17}, "most_positive_proton": {"on": "O", "ωB97M-V_charge_e": 0.441, "B3LYP-D4_bond_length_Å": 0.973}, "ωB97M-V_levels_eV": {"highest filled": -9.554, "lowest empty": 0.579}, "ωB97M-V_dipole_D": 8.27, "ωB97M-V_SMD_solvation_energy_kJ_per_mol": -116.9, "CCSD_T1_diagnostic": 0.0165, "B3LYP-D4_zero_point_energy_kJ_per_mol": 198.2, "symmetry_number": 1, "searched": {"relaxations by the learned potential": 132, "constitutions ranked by DFT": 8, "forms that DFT began to relax": 6}, "B3LYP-D4_harmonic_wavenumbers_cm⁻¹": "42i 83 105 111 134 145 168 182 196 217 237 260 282 308 311 323 416 441 466 537 566 601 625 638 670 714 1576 3723 3788 3793 3796 3840 3843", "B3LYP-D4_atoms_Å": "Ta 0.000 0.000 0.000; Br 0.465 -0.883 -2.554; O -1.771 0.273 -0.679; O 1.912 -0.127 0.128; O 0.435 2.009 -1.065; O -0.218 1.147 1.530; O -0.386 -1.717 0.759; H 0.295 -2.264 1.182; H 0.720 1.959 -1.994; H 1.091 2.570 -0.617; H 2.658 -0.154 -0.487; H -2.203 0.387 -1.536; H 0.528 1.454 2.070", "its_clusters_with_outer_waters": [{"hydrogen_bonds_given_to_the_outer_waters": 6, "hydrogen_bonds_taken_from_them": 4, "ωB97M-V_charge_on_them_e": 0.26, "B3LYP-D4_bonds_to_the_centre_Å": {"Br": [2.933], "OH": [1.894, 1.895, 1.924, 1.954], "H₂O": [2.216]}, "ωB97M-V_chemical_potential_less_that_with_no_outer_waters_kJ_per_mol": -1.4}], "the_first_cluster's_B3LYP-D4_atoms_Å": "Ta 0.000 0.000 0.000; Br 0.344 -2.630 -1.251; O -1.783 -0.150 -0.786; O 1.914 -0.152 0.123; O 0.375 0.635 -2.090; O -0.121 1.786 0.617; O -0.507 -0.918 1.578; H -1.344 -1.459 1.711; H -0.272 0.345 -2.768; H 1.278 0.659 -2.525; H 2.655 -0.747 -0.167; H -1.956 -0.387 -1.723; H 0.411 2.558 0.253; O -5.196 -2.748 -4.580; H -4.991 -3.616 -4.961; H -4.848 -2.782 -3.656; O -2.753 -2.327 1.832; H -3.402 -1.722 1.401; H -2.666 -3.051 1.175; O -2.555 -4.027 -0.407; H -1.656 -3.758 -0.695; H -2.552 -4.997 -0.428; O -4.283 -0.626 0.220; H -3.396 -0.300 -0.065; H -4.503 -1.247 -0.503; O 3.382 2.030 -0.892; H 2.918 1.330 -0.382; H 3.310 1.694 -1.809; O -3.500 -0.746 -5.440; H -4.121 -1.486 -5.220; H -3.134 -0.971 -6.309; O 1.358 3.764 -0.349; H 2.142 3.227 -0.638; H 0.978 4.124 -1.165; O 3.058 -2.022 -3.138; H 2.194 -2.332 -2.795; H 3.310 -2.648 -3.834; O -1.707 -0.791 -3.417; H -2.321 -0.753 -4.199; H -1.241 -1.641 -3.477; O -4.087 -2.412 -2.089; H -3.614 -3.086 -1.549; H -3.371 -1.864 -2.457; O 4.050 -1.620 -0.592; H 4.812 -1.021 -0.573; H 3.897 -1.812 -1.544; O 2.738 0.681 -3.282; H 2.695 1.025 -4.187; H 2.945 -0.282 -3.361"}], "run_times": ["a search by a learned potential (OrbMol-v2, with a cheap continuum), with single points by B3LYP-D4 in C-PCM water in PySCF, 2 runs (3 to 14 atoms): 18 to 81 s each on 8 vCPUs (AMD EPYC, Intel Xeon).", "relaxation of the likeliest forms by B3LYP-D4 in C-PCM water, in PySCF, 2 runs (14 to 16 atoms): 352 to 387 s each on 8 vCPUs (AMD EPYC, Intel Xeon).", "a search by a learned potential (OrbMol-v2, with a cheap continuum), with single points and forces by B3LYP-D4 in C-PCM water in PySCF, 2 runs (19 to 20 atoms): 181 to 285 s each on 8 vCPUs (AMD EPYC).", "relaxation of the likeliest forms by B3LYP-D4 in C-PCM water, in PySCF, 2 runs (3 to 11 atoms): 17 to 43 s each on 4 vCPUs (AMD EPYC, Intel Xeon).", "vibrations by B3LYP-D4 in C-PCM water, in PySCF, 2 runs (3 to 11 atoms): 5 to 230 s each on 4 vCPUs (AMD EPYC, Intel Xeon).", "def2-TZVPD single points in PySCF, in four functionals in SMD water, and in ωB97M-V also in C-PCM and a vacuum, 9 runs (1 to 14 atoms): 11 to 271 s each on 4 vCPUs (AMD EPYC).", "vibrations by B3LYP-D4 in C-PCM water, in PySCF, 3 runs (13 to 14 atoms): 143 to 236 s each on 16 vCPUs (AMD EPYC).", "a search for forms with more bound waters by a learned potential (OrbMol-v2, with a cheap continuum), with single points by B3LYP-D4 in C-PCM water in PySCF, 2 runs (16 to 17 atoms): 29 to 41 s each on 8 vCPUs (AMD EPYC).", "a search of outer waters by a learned potential (OrbMol-v2, with a cheap continuum), 8 runs (37 to 50 atoms): 426 to 1,056 s each on 32 vCPUs (AMD EPYC, Intel Xeon).", "relaxation with outer waters by B3LYP-D4 in C-PCM water, in PySCF, 13 runs (37 to 50 atoms): 309 to 1,213 s each on 16 vCPUs (AMD EPYC, Intel Xeon).", "a search of outer waters by a learned potential (OrbMol-v2, with a cheap continuum), with a closed-shell stand-in for the centre, 5 runs (49 to 50 atoms): 735 to 1,269 s each on 32 vCPUs (AMD EPYC, Intel Xeon).", "def2-TZVPD single points in PySCF, in three functionals in SMD water, 5 runs (49 to 50 atoms): 920 to 1,145 s each on 16 vCPUs (AMD EPYC).", "vibrations with outer waters by B3LYP-D4 in C-PCM water, in PySCF, 9 runs (37 to 50 atoms): 790 to 3,237 s each on 32 vCPUs (AMD EPYC, Intel Xeon).", "single point by B3LYP-D4 in C-PCM water, in PySCF (1 atoms): 13 s on 4 vCPUs (AMD EPYC).", "def2-TZVPD single points in PySCF, in three functionals in SMD water, 3 runs (37 atoms): 606 to 923 s each on 8 vCPUs (AMD EPYC)."]}